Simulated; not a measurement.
{"formula": "C30H34O8", "space_group": "C2", "property": "relaxed structure and formation energy", "method": {"name": "r²SCAN+rVV10", "program": "dft", "known_error": "On molecular and organic crystals with hydrogen in our tests, none with a Hubbard U, it put 14 formation energies 0.1 eV per atom below their measured enthalpies, and made volumes 5% too small, on average. Its competing phases and elements may have used any of our builds. Put on one zero, their energies agreed within 0.13 meV per atom in nine of ten, but about one magnetic run in fifty ended in another state."}, "notes": ["The hull is built from a list of measured and predicted phases of these elements, in the same method. Most of those were relaxed by a learned potential and then loosely by DFT, which in a few left the potential's cell as it was.", "The formation energy leaves out zero-point energy, which matters with so much hydrogen.", "The cohesive energy is relative to free atoms, and not to free molecules.", "An organic compound can lie far above the hull and still keep, since its bonds change only over high barriers.", "The groups are judged by their atoms' distances, and leave out bonds to metals.", "A label such as C1 counts that element's sites, in the structure's order.", "The formation energy is relative to graphite, H₂ molecules and O₂ molecules.", "Our list of phases has no other structure of this formula, so none was compared.", "In a crystal of molecules, the gap in r²SCAN+rVV10 was typically 35 to 45% narrower than by G₀W₀ in our tests."], "values": {"formation_energy_eV_per_atom": -0.23, "energy_above_hull_meV_per_atom": 206, "cohesive_energy_eV_per_atom": 4.86, "band_gap_eV": 4.56, "gap_is_direct": false, "least_direct_gap_eV": 4.63, "density_g_per_cm3": 1.44, "volume_Å3_per_atom": 8.4, "magnetic_order": "none", "covalent_groups_of_non_metals_per_formula_unit": {"C30H34O8": 1}, "dimensions_of_bonding": 0, "is_polar": true, "nearest_neighbours_Å": {"C–H": 1.08, "C–C": 1.39, "C–O": 1.41}, "neighbours": {"C1 and C9": "1 H at 1.09 to 1.10 Å, 1 O at 1.42 to 1.43 Å and 2 C at 1.52 to 1.53 Å", "C2, C4 and C5": "2 H at 1.09 to 1.10 Å (107° apart) and 2 C at 1.51 to 1.52 Å (C–C–C 110°)", "C3 and C12": "2 H at 1.09 to 1.10 Å (108 to 111° apart), 1 O at 1.44 Å and 1 C at 1.51 to 1.53 Å (O–C–C 104 to 113°)", "C6 and C11": "2 O at 1.41 to 1.43 Å and 2 C at 1.50 to 1.56 Å", "C7, C8, C10, C13 and C14": "1 H at 1.08 to 1.09 Å and 2 C at 1.39 Å (C–C–C 120°)", "C15": "3 C (2 at 1.39 and 1 at 1.50 Å)", "H1, H2, H3, H4, H5, H6, H7, H8, H9, H10, H11, H12, H13, H14, H15, H16 and H17": "1 C at 1.08 to 1.10 Å", "O1, O2, O3 and O4": "2 C at 1.41 to 1.44 Å (102 to 115° apart)"}, "lowest_mixture_of_other_formulas": [{"formula": "C", "share_of_atoms": 0.354}, {"formula": "H2O", "space_group": "R-3", "share_of_atoms": 0.333, "formation_energy_eV_per_atom": -1.067, "structure_is_from": "the Materials Project"}, {"formula": "CH4", "space_group": "I-43m", "share_of_atoms": 0.312, "formation_energy_eV_per_atom": -0.258, "structure_is_from": "the Materials Project"}], "energy_above_that_mixture_meV_per_atom": 206}, "structure": {"cell": {"a": 15.14, "b": 5.949, "c": 14.558, "beta": 112.75}, "sites": [["C", "4c", 0.0317, 0, 0.0552], ["C", "4c", 0.0336, 0.474, 0.787], ["C", "4c", 0.0442, 0.8776, 0.747], ["C", "4c", 0.0616, 0.6386, 0.7226], ["C", "4c", 0.0689, 0.5207, 0.2238], ["C", "4c", 0.0796, 0.7652, 0.2004], ["C", "4c", 0.1168, 0.2603, 0.4809], ["C", "4c", 0.1315, 0.0829, 0.5475], ["C", "4c", 0.138, 0.0349, 0.079], ["C", "4c", 0.1678, 0.4593, 0.5123], ["C", "4c", 0.1845, 0.8312, 0.217], ["C", "4c", 0.1876, 0.8255, 0.0605], ["C", "4c", 0.1961, 0.1051, 0.6454], ["C", "4c", 0.2325, 0.482, 0.6103], ["C", "4c", 0.2461, 0.3058, 0.6773], ["H", "4c", 0.0084, 0.1401, 0.0898], ["H", "4c", 0.0194, 0.6048, 0.6436], ["H", "4c", 0.0403, 0.301, 0.7661], ["H", "4c", 0.0534, 0.9968, 0.6947], ["H", "4c", 0.0667, 0.2411, 0.4044], ["H", "4c", 0.0822, 0.4934, 0.8651], ["H", "4c", 0.0914, 0.4147, 0.1758], ["H", "4c", 0.0949, 0.9231, 0.8221], ["H", "4c", 0.0929, 0.9262, 0.5229], ["H", "4c", 0.118, 0.488, 0.3004], ["H", "4c", 0.137, 0.6198, 0.7345], ["H", "4c", 0.1404, 0.726, -0.0021], ["H", "4c", 0.1512, 0.1886, 0.0453], ["H", "4c", 0.1584, 0.5977, 0.4609], ["H", "4c", 0.2083, -0.0326, 0.6977], ["H", "4c", 0.2273, 0.1362, 0.3652], ["H", "4c", 0.2532, 0.8706, 0.0501], ["O", "4c", 0.02, 0.7922, 0.0975], ["O", "4c", 0.052, 0.9131, 0.2598], ["O", "4c", 0.1844, 0.0563, 0.1851], ["O", "4c", 0.2129, 0.6997, 0.1512]], "relaxed_in": "r²SCAN+rVV10", "before_relaxation": {"source": "a measured one from the Crystallography Open Database", "space_group": "C2", "cell": {"a": 15.354, "b": 6.088, "c": 14.926, "beta": 113.24}, "sites": [["C", "4c", 0.0316, 0, 0.0545], ["C", "4c", 0.0351, 0.4928, 0.7864], ["C", "4c", 0.0446, 0.8882, 0.7513], ["C", "4c", 0.061, 0.6589, 0.7247], ["C", "4c", 0.0658, 0.5371, 0.2226], ["C", "4c", 0.0774, 0.7729, 0.1985], ["C", "4c", 0.1207, 0.271, 0.4877], ["C", "4c", 0.134, 0.1, 0.5516], ["C", "4c", 0.137, 0.0273, 0.0785], ["C", "4c", 0.1719, 0.4634, 0.5184], ["C", "4c", 0.1811, 0.8347, 0.2151], ["C", "4c", 0.185, 0.8211, 0.0633], ["C", "4c", 0.1986, 0.1184, 0.6483], ["C", "4c", 0.2362, 0.484, 0.6149], ["C", "4c", 0.2492, 0.3123, 0.6798], ["H", "4c", 0.0114, 0.1208, 0.0852], ["H", "4c", 0.0228, 0.6329, 0.6563], ["H", "4c", 0.0395, 0.345, 0.7643], ["H", "4c", 0.0571, 0.9908, 0.708], ["H", "4c", 0.0772, 0.2577, 0.4236], ["H", "4c", 0.0788, 0.5052, 0.8541], ["H", "4c", 0.0805, 0.4408, 0.1788], ["H", "4c", 0.0891, 0.9194, 0.8172], ["H", "4c", 0.0998, 0.9707, 0.5303], ["H", "4c", 0.1099, 0.5052, 0.2887], ["H", "4c", 0.1271, 0.6411, 0.7352], ["H", "4c", 0.1422, 0.7367, 0.0084], ["H", "4c", 0.1492, 0.1534, 0.0443], ["H", "4c", 0.1635, 0.5785, 0.4748], ["H", "4c", 0.2078, 0.0017, 0.6913], ["H", "4c", 0.2295, 0.1133, 0.3642], ["H", "4c", 0.2412, 0.8574, 0.0517], ["O", "4c", 0.0181, 0.798, 0.0966], ["O", "4c", 0.0504, 0.9221, 0.2549], ["O", "4c", 0.1828, 0.053, 0.183], ["O", "4c", 0.2095, 0.7009, 0.153]]}}, "measured": ["Measured at 200 K: a = 15.354 Å, b = 6.088 Å, c = 14.926 Å and β = 113.24° (Chemical Communications, 2005; COD 7100372). The relaxed volume is 5.7% smaller. In the measured cell, the relaxed fractional coordinates put every atom but H within 0.10 Å of its measured place, and every H within 0.28 Å. A measured place of H is often rough, above all where it was found with X-rays, which hardly see H and put it too near the atom that it is bonded to."], "notes_on_the_results": {"notes": ["DFT reaches this structure both by itself and after a learned potential has taken the relaxation's first steps. No distortion of lower symmetry was looked for, except any that an order of spins or orbitals brings, so the crystal may be unstable against one.", "Its volume ends 6% smaller than in the measured structure from which it began. The calculation leaves out thermal and zero-point expansion.", "The strongest bonds, judged by their lengths, form separate C₃₀H₃₄O₈ groups, and the shortest contact between those is H–H at 2.13 Å. Between atoms other than H it is C–O at 3.43 Å.", "No moments survive from a start with parallel spins.", "The band gap is indirect, from the zone-boundary point k = (1, 0, 0) to a point near k = (0, 0.48, 0.5). The least direct gap lies at a point near k = (0.92, 0.41, −0.45). Here k is in the reciprocal axes of the conventional cell."]}, "run_times": {"relaxation_and_ground_state": ["The learned potential PET-MAD, first guess at the structure, which DFT may not use (72 atoms): 32 s on 4 vCPUs (Intel Xeon).", "r²SCAN+rVV10 single point, 2 runs (72 atoms, 25 k-points, spin-polarised): 21 to 24 s each on 16 vCPUs.", "r²SCAN+rVV10 relaxation, 4 runs (72 atoms): from 17 s (15 k-points, 6 steps) to 40 s (25 k-points, 12 steps) on 16 vCPUs (AMD EPYC), summing to 1.9 min.", "r²SCAN+rVV10 single point with band energies, 3 runs (72 atoms, 25 k-points): from 17 s (bands at 15 k-points) to 43 s (bands at 61 k-points) on 16 vCPUs (AMD EPYC), summing to 92 s.", "Together these used 69 vCPU-minutes."]}}